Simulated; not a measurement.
{"formula": "Ta3Nb6Mo", "space_group": "P2_1/m", "property": "orbital make-up of the electronic states", "method": {"name": "r²SCAN, with Löwdin's projections of the states", "program": "our DFT code", "known_error": "In our tests on 61 crystals, our DFT code and VASP agreed within 0.05 eV on a centre and 1 point on a share nine times in ten, but another choice of orbitals often changes a share by 10 to 60% of itself, and typically moves a centre by 0.1 eV, or by 0.3 for an early metal's d and 0.7 for a metal's p."}, "notes": ["Our DFT code projects the states on free atoms' orbitals, made orthogonal by Löwdin's method, and our own script averages over energy, so counts and shares are approximate.", "A shell's centre is the mean energy of the middle 80% of its filled states, over all its element's atoms, and its marks are the means around their 10% and 90% points. Its count includes its share of the bonds, so a formally empty shell has one too.", "Energies are from the Fermi level, and states are counted down to −17 eV. A shell may have gaps between its marks, so its centre is a mean and needn't be a level. Weight in a distant band can pull a mark far out, and the centre too.", "Densities of states are of both spins, and are converged to about 5%, except beside narrow peaks and in dips. Those at the Fermi level are averaged over about 0.1 eV, so beside a steep edge they take in its tail.", "The rest of the states lies in shells that aren't named, such as most elements' outer s, or in no orbital, as between the atoms. Most metals' empty p shells aren't projected on, so their neighbours' counts and shares take in part of that weight.", "These states are calculated without spin–orbit coupling, which would split Ta 5d."], "structure": {"cell": {"a": 8.051, "b": 4.638, "c": 9.862, "beta": 105.37}, "sites": [["Ta", "2e", 0.0472, 0.25, 0.3992], ["Ta", "2e", 0.2481, 0.25, 0.005], ["Ta", "2e", 0.855, 0.25, 0.8007], ["Nb", "2e", 0.1573, 0.25, 0.6972], ["Nb", "2e", 0.3558, 0.25, 0.308], ["Nb", "2e", 0.5477, 0.25, 0.8927], ["Nb", "2e", 0.6495, 0.25, 0.195], ["Nb", "2e", 0.7417, 0.25, 0.4994], ["Nb", "2e", 0.9477, 0.25, 0.1011], ["Mo", "2e", 0.4503, 0.25, 0.5998]], "relaxed_in": "r²SCAN", "starting_structure": "a calculated one from the Alexandria database"}, "values": {"filled_shells": {"Ta 5d": {"electrons_per_atom": 3.9, "centre_eV": -1.69, "lower_mark_eV": -3.5, "upper_mark_eV": -0.3}, "Nb 4d": {"electrons_per_atom": 4.3, "centre_eV": -1.76, "lower_mark_eV": -3.6, "upper_mark_eV": -0.3}, "Mo 4d": {"electrons_per_atom": 5.3, "centre_eV": -1.9, "lower_mark_eV": -3.5, "upper_mark_eV": -0.5}}, "states_at_the_fermi_level_per_eV_per_atom": 1.16, "mean_states_per_eV_per_atom_in_ranges_from_the_fermi_level": {"−1.5 to 0 eV": 1.4, "−0.3 to 0 eV": 1.35, "0 to 0.3 eV": 1.04, "0 to 1.5 eV": 0.59}, "shares_at_the_fermi_level_percent": {"Nb 4d": 53, "Ta 5d": 27, "Mo 4d": 6, "the rest": 14}, "states_at_the_fermi_level_per_eV_per_atom_of_its_element": {"Ta 5d": 1.04, "Nb 4d": 1.03, "Mo 4d": 0.67}}, "ground_state": {"method": "r²SCAN", "program": "our DFT code", "energy_above_hull_meV_per_atom": 22, "magnetic_order": "none"}, "notes_on_the_results": {"notes": ["Within 1.5 eV of the Fermi level the density of states, per eV and atom and averaged over about 0.1 eV, is highest (1.81) at the lower end of that range. Within 1.5 eV of the Fermi level it is lowest (0.40) at +1.20 eV."]}, "run_times": {"this_property": ["Our DFT code, r²SCAN single point with density of states (20 atoms, 160 k-points, 882-point k-mesh for the density of states): 77 s on 16 vCPUs (AMD EPYC)."]}}